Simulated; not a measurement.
{"formula": "Mg2RhGeSi", "space_group": "C2/m", "property": "plasma frequency and Fermi velocity", "method": {"name": "r²SCAN", "program": "The DFT code and BoltzTraP2 26.3.1", "known_error": "In our tests on 28 metals, its plasma frequencies missed the measured ones by 13% in the median and were mostly too high, most of all in the magnets Fe and FeSn, at 1.7 and 2.6 times the measured."}, "notes": ["BoltzTraP2 interpolated the bands from 907 irreducible k-points. The sums over the Fermi surface are at 300 K, without spin–orbit coupling. The plasma frequency is Drude's, unscreened. All electrons are taken to have one mean free path λ, which isn't calculated. Correlations that make electrons heavier are left out."], "structure": {"cell": {"a": 9.854, "b": 4.044, "c": 9.63, "beta": 117.32}, "sites": [["Mg", "4i", 0.0019, 0, 0.1743], ["Mg", "4i", 0.1899, 0, 0.6146], ["Rh", "4i", 0.2702, 0, 0.1305], ["Ge", "4i", 0.4782, 0, 0.618], ["Si", "4i", 0.3636, 0, 0.9419]], "relaxed_in": "r²SCAN", "starting_structure": "a calculated one from the Open Quantum Materials Database"}, "values": {"plasma_frequency_eV": 3.98, "rms_fermi_velocity_1e5_m_per_s": 6.41, "resistivity_times_mean_free_path_1e-16_ohm_m2": 21.1, "lowest_plasma_frequency_eV": 2.85, "highest_plasma_frequency_eV": 5.36, "resistivity_times_mean_free_path_along_best_axis_1e-16_ohm_m2": 12.8, "resistivity_times_mean_free_path_along_worst_axis_1e-16_ohm_m2": 34.7}, "ground_state": {"method": "r²SCAN", "program": "dft", "energy_above_hull_meV_per_atom": 34, "magnetic_order": "none"}, "notes_on_the_results": {"notes": ["The plasma frequency is 5.36 eV along b, 3.26 at 12° from a and 2.85 at 12° from the normal to the ab plane, with a root mean square of 3.98. On their own k-mesh, these sums have 0.25 states per eV and atom at the Fermi level.", "The resistivity times λ is 12.8 × 10⁻¹⁶ Ω m² along b, 28.3 at 7° from [10−1] and 34.7 at 9° from [101], with a harmonic mean of 21.1."]}, "run_times": {"this_property": ["r²SCAN single point with band energies, 5 runs (10 atoms, 288 k-points): from 10 s (bands at 134 k-points) to 24 s (bands at 907 k-points) on 16 vCPUs (AMD EPYC), summing to 79 s.", "BoltzTraP2, band interpolation and Boltzmann transport, 3 runs (10 atoms, 5 bands): from 5 s (134 irreducible k-points) to 11 s (907 irreducible k-points) on 4 vCPUs (AMD EPYC), summing to 23 s.", "Together these used 23 vCPU-minutes."]}}